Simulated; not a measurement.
{"formula": "Cu2HgGeSeS3", "space_group": "Cm", "property": "spin–orbit splittings at the band edges", "method": {"name": "r²SCAN with spin–orbit coupling", "program": "dft", "known_error": "In our tests on 11 semiconductors with no atom heavier than tellurium, r²SCAN's split-off energies were typically 5% under the measured ones (in Carrier and Wei, arXiv:cond-mat/0403409), while its gaps are usually too narrow, and its spin splittings have had only one test against measurement (Sakano et al., arXiv:1205.3005)."}, "notes": ["The bands, and so the gap, were made self-consistent with spin–orbit coupling, with no atom moved.", "Coordinates of k are in the reciprocal axes of the conventional cell.", "The remaining notes are on the crystal's structure and ground state.", "The ground state's two gaps alone don't show whether spin–orbit coupling has inverted the bands.", "r²SCAN puts Cu's and Ag's filled d levels too high, so such a compound's gap is typically 0.6 to 1.1 eV too narrow, and can close."], "caution": "Some of these results are doubtful; see the notes after them.", "structure": {"cell": {"a": 7.894, "b": 7.878, "c": 6.595, "beta": 126.22}, "sites": [["Cu", "4b", 0, 0.2351, 0], ["Hg", "2a", 0.4913, 0, 0.4837], ["Ge", "2a", 0.9817, 0, 0.4805], ["Se", "2a", 0.355, 0, 0.7648], ["S", "2a", 0.894, 0, 0.7505], ["S", "4b", 0.3546, 0.2751, 0.2156]], "relaxed_in": "r²SCAN", "starting_structure": "a calculated one from the Open Quantum Materials Database"}, "values": {"r²SCAN_gap_without_the_coupling_eV": 0.23, "r²SCAN_gap_with_the_coupling_eV": 0.22, "valence_top_at": "near k = (0, 0.05, 0)", "conduction_bottom_at": "near k = (0.01, 0, 0)", "valence_spin_splitting_meV": 5, "conduction_spin_splitting_meV": 3, "conduction_spin_splitting_coefficient_α_eV_Å": 0.43}, "ground_state": {"method": "r²SCAN", "program": "dft", "energy_above_hull_meV_per_atom": 24, "magnetic_order": "none"}, "notes_on_the_results": {"notes": ["r²SCAN's gap with the coupling, 0.22 eV, is well under HSE06's with spin–orbit coupling, 0.94, which can make the spin splittings many times too large.", "Without the coupling, neither edge is a threefold level that lies clear of the other bands, so no split-off energy is given.", "Spins at the valence edge: the band's two branches lie 5.4 meV apart. The edge lies 0.037 Å⁻¹ from Γ, where time reversal makes them meet, and 15 meV higher than the band there. That is more than the splitting, so the edge has been moved by something else, and no Rashba coefficient describes it. Close to Γ the band's branches part by 2αk, with α of 0.61 eV Å roughly along [0 0 1], 0.19 along [0 1 0], and next to nothing at right angles to both, which doesn't count as the edge's.", "Spins at the conduction edge: the band's two branches lie 3.5 meV apart. The edge lies 0.004 Å⁻¹ from Γ, where time reversal makes them meet, and under 1 meV lower than the band there. Near Γ they part by 2αk, with a linear coefficient α of 0.43 eV Å roughly along [3 0 1], 0.25 along [0 1 0], and next to nothing at right angles to both. The spins circle round the point at right angles to k, in Rashba's pattern. Their component along any one axis makes up at most 75% of their squared length, with each direction of k weighted by its splitting squared."]}, "run_times": {"this_property": ["r²SCAN+SOC single point with band energies (8 atoms, 100 k-points, with a search for the band edges): 3.1 min on 16 vCPUs (Intel Xeon)."]}}